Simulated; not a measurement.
{"kind": "the pinning of a ferroelectric domain wall by a point defect", "material": "GaN", "phase": "wurtzite (P6₃mc), whose non-polar parent has flat hexagonal layers. That phase is assumed, and needn't be the stable one, nor switch in practice", "condition": "on its own relaxed lattice", "wall": "180° wall on (21-30), an IDB* with a kink every 2½ cells, whose step moves those kinks", "defect": "Hf in place of Ga, with a charge of +1", "site": "at (0.333, 0.667, 0) of the non-polar parent's cell", "method": "Plane-wave PAW DFT at 0 K, with no applied field and no zero-point energy, in our DFT code, whose builds are named with the runs below. The main method is r²SCAN+rVV10, on whose forces the structures were relaxed. The periodic cell has 216 sites and two walls, and is 28 Å long. Its vectors are held at the clean cell's, midway through a step. The defect repeats every 8.4 Å along the wall, one to 87 Å², and every energy is for that area. A uniform background balances its charge, with no correction. Its images make a charged sheet, whose field can attract a wall that is more polarisable than a domain. One wall was put at 8 places, 1.0 Å apart. At each, the defect began on its own site, wherever the switching had carried that, and its diffusion wasn't searched. Deep in a domain the defect lies 8.7 Å or more from either wall. Each time DFT relaxed it, the learned potential PET-MAD then relaxed 11 shaken copies, and DFT tried the lowest other forms that it found, and those from the wall's other places, if any. A wall's stated distance leaves out any slide or lean of under a fifth of a step. At its lowest place, the host's moves and any empty site count from a clean cell whose wall lies only about there, which can shift them by 0.1 Å or more. A climbing elastic band joins each place to the next. It began on the clean wall's path, and on another too where PET-MAD found a lower one from other orders of the moving rows. The values in r²SCAN, PBEsol, LDA and HSE06 are single points on the main method's structures, stretched to each one's own lattice, which tend to agree better than separate relaxations would. Our DFT code's energies are on a shifted 2×2×1 k-mesh, at a cutoff of 540 eV (510 in HSE06). Its search for lower electronic states was on for each of those points, which were closed shells, without spin.", "numerical_checks": "For 55 cases in AlN, GaN and ZnO, a cell of 1.5 or 2 times the area, with longer columns, changed 54 bindings by 0.012 eV on average (7% of their mean size, and 0.15 eV at most, though some under 0.04 eV rose by half or more), and one by 0.22 eV, or 46% (GaN's N vacancy with a charge of +3, which took another form in the wider cell). But the barrier through the defect, less the clean wall's, fell in 46 of the 47 that have one, on average by about 100% of its mean size, and in nine enough to change its sign. For three defects in PbTiO₃, at 2.25 times the area, those two changes were 27% and 87%. For six at HfO₂'s Pbca wall, at twice the area, they were 7% and 104%, and for a charged vacancy the second changed sign. At another of HfO₂'s (010) walls three bindings fell by 8 to 38%, most for a charged vacancy that had held the wall partway through a step. So barriers, and such bindings, hold only for the cell that is named. Other walls of fluorites, and the niobates, hadn't been compared so. In 16 cases VASP's bindings on the same structures differed by 4% on average. Three times as many shaken copies changed none of 15 defects in AlN, HfO₂ and PbTiO₃ by over 1 meV, but shakes can miss a lower form altogether. Only fluorites can have had such starts, and the method says if they did. ", "series": ["The 180° wall on (21-30), an IDB* with a kink every 2½ cells, whose step moves those kinks, in GaN, on its own relaxed lattice, with a defect at (0.333, 0.667, 0) of the non-polar parent's cell, in a supercell of 216 sites, changing the defect"], "lab_check": "No measured barrier or binding energy was found, nor any directly measured wall energy, so those are unchecked. The main method met five of six marks on walls' structure and gap, which were set beforehand. At GaN's (10-10) wall one domain's Ga layers lie 7.5 pm along c from the other's N layers, against a measured 8 ± 1 (7% less), and the wall expands by 4.7 pm, against 0 ± 4, which is the miss (1.7% of the planes' spacing; Labat et al., doi:10.1021/acsnano.5b03857). That plane is lower than (11-20), as is seen. The gap there is unchanged within 0.4%, where luminescence suggests a fall of 0.55% (arXiv:1607.04036). That met its mark only barely, so small changes of a gap shouldn't be trusted. In GaN with 31% Sc, the steps between facing columns are 2% larger for the metals, and 15% smaller for N, than those imaged in a film that its authors modelled at that share (arXiv:2312.08645).", "frame": "The wall lies in the xy plane, with the domain A above it and B below, and a step moves it upwards, so that B grows. From the non-polar parent, A's cations are shifted against its anions towards +x, and B's towards −x, and at a 90° wall both towards +z as well. A row is a line of atoms along x.", "meanings": "The binding energy is how far the lowest of the wall's places lies below the defect deep in the domain that it prefers. It's about zero or negative for a defect that repels the wall. The highest climb is the largest rise from any place to a later one as the wall passes, where steps beyond those calculated are taken to have the clean barrier.", "binding_energy_eV": {"r²SCAN+rVV10": 0.123, "r²SCAN": 0.112, "PBEsol": 0.126, "LDA": 0.141, "HSE06": 0.115}, "energy_deep_in_B_less_that_deep_in_A_eV": {"r²SCAN+rVV10": 0.0, "r²SCAN": 0.0, "PBEsol": 0.0, "LDA": 0.001, "HSE06": 0.0}, "clean_wall's_barrier_eV": {"r²SCAN+rVV10": 1.138, "r²SCAN": 1.135, "PBEsol": 1.095, "LDA": 1.146, "HSE06": 1.137}, "barrier_of_the_step_through_the_defect_upwards_and_downwards_eV": {"r²SCAN+rVV10": [0.793, 0.798], "r²SCAN": [0.805, 0.81], "PBEsol": [0.77, 0.774], "LDA": [0.8, 0.805], "HSE06": [0.798, 0.803]}, "highest_climb_to_pass_the_defect_upwards_and_downwards_eV": {"r²SCAN+rVV10": [1.261, 1.286], "r²SCAN": [1.247, 1.271], "PBEsol": [1.22, 1.243], "LDA": [1.287, 1.311], "HSE06": [1.252, 1.278]}, "agreement": "The methods agree on the sign of the defect's binding energy to the wall, and span 21% of the largest value. The methods agree on the sign of the barrier of the step through the defect, as the mean of its two directions, less the clean wall's, and span 6% of the largest value. The methods agree on the sign of the highest climb to pass the defect, in the harder direction, less the clean wall's barrier, and span 18% of the largest value.", "as_the_wall_passes": {"states": ["defect deep in A", "wall 3.5 Å below the defect", "top of band 1", "wall 2.4 Å below the defect", "top of band 2", "wall 1.4 Å below the defect", "top of band 3", "wall 0.3 Å below the defect", "top of band 4", "wall 0.7 Å above the defect", "top of band 5", "wall 1.7 Å above the defect", "top of band 6", "wall 2.8 Å above the defect", "top of band 7", "wall 3.8 Å above the defect", "defect deep in B"], "energies_eV": {"r²SCAN+rVV10": [0.0, 0.003, 1.163, -0.02, 1.062, -0.065, 1.065, -0.118, 0.675, -0.123, 1.004, -0.079, 1.103, -0.027, 1.116, -0.006, 0.0], "r²SCAN": [0.0, 0.003, 1.159, -0.021, 1.068, -0.056, 1.072, -0.107, 0.698, -0.112, 1.004, -0.078, 1.1, -0.028, 1.112, -0.006, 0.0], "PBEsol": [0.0, 0.003, 1.117, -0.022, 1.009, -0.068, 1.018, -0.121, 0.649, -0.126, 0.96, -0.08, 1.056, -0.029, 1.073, -0.005, 0.0], "LDA": [0.0, 0.002, 1.17, -0.021, 1.047, -0.082, 1.054, -0.136, 0.664, -0.141, 1.011, -0.079, 1.109, -0.027, 1.125, -0.005, 0.001], "HSE06": [0.0, 0.004, 1.162, -0.019, 1.068, -0.06, 1.07, -0.111, 0.687, -0.116, 1.009, -0.076, 1.105, -0.027, 1.115, -0.005, 0.0]}}, "in_r²SCAN+rVV10": {"clean_wall_energy_mJ_per_m2": 390, "single_domain": {"lattice_Å": {"a": 3.177, "c": 5.174}, "change_of_polarisation_as_the_wall_passes_by_Berry_phases_µC_per_cm2": 268.4}, "deep_in_A": {"Hf in place of Ga": {"distances_to_the_nearest_counter_ions_Å": [2.03, 2.03, 2.03, 2.04, 3.13], "Bader_charge": 2.35}, "furthest_move_of_a_host_atom": "N, by 0.10 Å"}, "deep_in_B": {"Hf in place of Ga": {"distances_to_the_nearest_counter_ions_Å": [2.03, 2.03, 2.03, 2.04, 3.14], "Bader_charge": 2.35}, "furthest_move_of_a_host_atom": "N, by 0.10 Å"}, "at_the_lowest_of_the_wall's_places": {"Hf in place of Ga": {"distances_to_the_nearest_counter_ions_Å": [2.01, 2.03, 2.03, 2.06, 3.01], "Bader_charge": 2.35}, "furthest_move_of_a_host_atom": "N, by 0.13 Å"}}, "from_the_last_filled_level_to_the_first_empty_one_on_the_k-mesh_deep_in_A_deep_in_B_and_at_the_lowest_place_eV": {"about": "The charged sheet bends the bands across this cell, which can narrow these by 1 eV or more, and in a squat cell its images can widen them. So they're neither the crystal's gap nor a lone defect's level.", "r²SCAN+rVV10": [3.14, 3.14, 3.1], "HSE06": [3.95, 3.95, 3.91], "with_the_walls_and_no_defect": {"r²SCAN+rVV10": 3.39, "HSE06": 4.23}}, "structure_in_r²SCAN+rVV10": {"about": "The atoms within 3.9 Å of the defect at the lowest of the wall's places, in Å from it.", "atoms": ["Hf 0.000 0.000 0.000", "N 0.531 1.904 0.368", "N -0.006 -1.296 1.562", "N 0.553 -0.651 -1.847", "N -2.062 -0.004 -0.017", "Ga -2.019 -1.275 1.508", "N 3.006 -0.011 -0.004", "Ga 2.511 -0.630 -1.783", "Ga 2.542 1.821 0.351", "Ga -0.123 3.045 -1.051", "Ga -0.121 0.600 -3.190", "Ga -0.120 -2.448 -2.133", "Ga -2.704 1.790 0.327", "Ga -2.724 -0.626 -1.757", "Ga 0.600 -3.066 1.157", "Ga 0.621 2.421 2.249", "Ga 0.626 -0.630 3.269", "N 0.521 2.384 -2.764", "N 0.515 -3.589 -0.720", "Ga 3.165 -1.267 1.499", "N -0.031 1.168 3.542", "N -2.058 2.984 -1.040", "N -2.066 0.581 -3.121", "N -2.061 -2.412 -2.088"]}, "run_times": ["r²SCAN+rVV10 relaxation of the unit cell in our DFT code, with starts or steps proposed by the learned potential PET-MAD, and its Berry phases (4 atoms): 25 s on 8 vCPUs (AMD EPYC).", "r²SCAN+rVV10 relaxations and elastic bands of a clean wall in our DFT code, with starts or steps proposed by the learned potential PET-MAD (108 atoms): 1,706 s on 8 vCPUs (AMD EPYC).", "r²SCAN+rVV10 single points in our DFT code, with a search for lower electronic states (108 atoms): 219 s on 8 vCPUs (AMD EPYC).", "r²SCAN+rVV10 relaxations and elastic bands of the clean wall in the defect's cell, in our DFT code, with starts or steps proposed by the learned potential PET-MAD (216 atoms): 3,558 s on 32 vCPUs (AMD EPYC).", "r²SCAN+rVV10 relaxations of the defect with the wall at one place, in our DFT code, with starts or steps proposed by the learned potential PET-MAD, 10 runs (216 atoms): 147 to 303 s each on 16 vCPUs (AMD EPYC, Intel Xeon).", "r²SCAN+rVV10 relaxations in our DFT code, where the defect's forms at the wall's places differed, from each other's: 10 s on 16 vCPUs (AMD EPYC).", "r²SCAN+rVV10 elastic bands of one step of the wall, in our DFT code, with starts or steps proposed by the learned potential PET-MAD, 7 runs (216 atoms): 1,373 to 1,635 s each on 16 vCPUs (AMD EPYC, Intel Xeon).", "r²SCAN+rVV10 single points in our DFT code, with a search for lower electronic states, 2 runs (216 atoms): 608 to 3,185 s each on 16 vCPUs (AMD EPYC).", "r²SCAN relaxation of the unit cell in our DFT code, with starts or steps proposed by the learned potential PET-MAD, and its Berry phases (4 atoms): 25 s on 8 vCPUs (AMD EPYC).", "r²SCAN single points in our DFT code, with a search for lower electronic states, 2 runs (216 atoms): 405 to 2,584 s each on 16 vCPUs (AMD EPYC).", "PBEsol relaxation of the unit cell in our DFT code, with starts or steps proposed by the learned potential PET-MAD, and its Berry phases (4 atoms): 22 s on 8 vCPUs (AMD EPYC).", "PBEsol single points in our DFT code, with a search for lower electronic states, 2 runs (216 atoms): 394 to 848 s each on 16 vCPUs (AMD EPYC).", "LDA relaxation of the unit cell in our DFT code, with starts or steps proposed by the learned potential PET-MAD, and its Berry phases (4 atoms): 28 s on 8 vCPUs (AMD EPYC).", "LDA single points in our DFT code, with a search for lower electronic states, 2 runs (216 atoms): 319 to 929 s each on 16 vCPUs (AMD EPYC).", "HSE06 relaxation of the unit cell in our DFT code, with starts or steps proposed by the learned potential PET-MAD (4 atoms): 28 s on 8 vCPUs (AMD EPYC).", "HSE06 single points in our DFT code, with a search for lower electronic states, 2 runs (216 atoms): 190 to 368 s each on one H200."]}